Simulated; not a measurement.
{"formula": "C7H5BrO2", "space_group": "C2/c", "property": "electric field gradients and quadrupole couplings", "method": {"name": "r²SCAN+rVV10", "program": "dft", "known_error": "In our tests on 74 crystals, 83 quadrupole couplings of various elements lay typically 10% from the measured ones, and within 25% four times in five, though small ones can be far off."}, "notes": ["The gradients are for atoms at rest. Vzz is the tensor's principal value of largest size. A coupling is the size of eQVzz/h, for the isotope's tabulated quadrupole moment Q (Stone, IAEA, INDC(NDS)-0833, 2021). A site's number counts its element's sites in the structure's order.", "Our tests had no ²H. Where water or a CH₃, NH₃ or NH₄ group turns, a measured coupling is an average, and can be far smaller.", "The remaining notes are on the crystal's structure and ground state.", "In a crystal of molecules, the gap in r²SCAN+rVV10 was typically 35 to 45% narrower than by G₀W₀ in our tests."], "caution": "Some of these results are doubtful; see the notes after them.", "values": {"sites": {"C1": {"Vzz_1e21_V_per_m2": 3.54, "asymmetry": 0.81}, "C2": {"Vzz_1e21_V_per_m2": 3.13, "asymmetry": 0.03}, "C3": {"Vzz_1e21_V_per_m2": 3.52, "asymmetry": 0.12}, "C4": {"Vzz_1e21_V_per_m2": 1.43, "asymmetry": 0.81}, "C5": {"Vzz_1e21_V_per_m2": -3.39, "asymmetry": 0.54}, "C6": {"Vzz_1e21_V_per_m2": 3.44, "asymmetry": 0.29}, "C7": {"Vzz_1e21_V_per_m2": 2.55, "asymmetry": 0.31}, "H1": {"Vzz_1e21_V_per_m2": 2.28, "asymmetry": 0.17, "isotope": "2H", "quadrupole_coupling_size_MHz": 0.158, "highest_NQR_line_MHz": 0.125}, "H2": {"Vzz_1e21_V_per_m2": 2.82, "asymmetry": 0.06, "isotope": "2H", "quadrupole_coupling_size_MHz": 0.195, "highest_NQR_line_MHz": 0.15}, "H3": {"Vzz_1e21_V_per_m2": 2.86, "asymmetry": 0.05, "isotope": "2H", "quadrupole_coupling_size_MHz": 0.198, "highest_NQR_line_MHz": 0.15}, "H4": {"Vzz_1e21_V_per_m2": 2.85, "asymmetry": 0.05, "isotope": "2H", "quadrupole_coupling_size_MHz": 0.197, "highest_NQR_line_MHz": 0.15}, "H5": {"Vzz_1e21_V_per_m2": 2.87, "asymmetry": 0.06, "isotope": "2H", "quadrupole_coupling_size_MHz": 0.199, "highest_NQR_line_MHz": 0.152}, "O1": {"Vzz_1e21_V_per_m2": -13.2, "asymmetry": 0.38, "isotope": "17O", "quadrupole_coupling_size_MHz": 8.18, "highest_NQR_line_MHz": 2.39}, "O2": {"Vzz_1e21_V_per_m2": 12.7, "asymmetry": 0.19, "isotope": "17O", "quadrupole_coupling_size_MHz": 7.86, "highest_NQR_line_MHz": 2.34}, "Br": {"Vzz_1e21_V_per_m2": 76.8, "asymmetry": 0.19, "Vzz_axis": "towards a neighbouring C", "isotope": "79Br", "quadrupole_coupling_size_MHz": 574, "highest_NQR_line_MHz": 288}}}, "structure": {"cell": {"a": 14.667, "b": 3.89, "c": 22.559, "beta": 96.64}, "sites": [["C", "8f", 0.1035, 0.1035, 0.0561], ["C", "8f", 0.1453, 0.289, 0.8918], ["C", "8f", 0.1464, 0.1137, 0.8383], ["C", "8f", 0.1876, 0.1952, 0.0956], ["C", "8f", 0.1886, 0.3678, 0.1503], ["C", "8f", 0.2275, 0.3833, 0.9241], ["C", "8f", 0.2292, 0.0381, 0.817], ["H", "8f", 0.059, 0.1571, 0.4867], ["H", "8f", 0.0807, 0.3533, 0.9079], ["H", "8f", 0.0829, 0.0324, 0.8127], ["H", "8f", 0.2273, 0.4804, 0.4658], ["H", "8f", 0.23, 0.0971, 0.2752], ["O", "8f", 0.0276, 0.2312, 0.06], ["O", "8f", 0.1176, 0.1209, 0.5144], ["Br", "8f", 0.0806, 0.4806, 0.1853]], "relaxed_in": "r²SCAN+rVV10", "starting_structure": "a measured one from the Crystallography Open Database"}, "ground_state": {"method": "r²SCAN+rVV10", "program": "dft", "energy_above_hull_meV_per_atom": 227, "magnetic_order": "none"}, "notes_on_the_results": {"notes": ["By Löwdin's projections, Br's p orbital along the axis of Vzz holds 1.20 electrons, and the two across it 1.94 each on average. These counts move charge from anions to cations, so they compare only between sites with like neighbours, and to about 0.03 electron. In our tests such counts followed large changes of a gradient, but not always those of about 10%.", "Where the asymmetry is near 1, Vzz's sign and axis say little."]}, "run_times": {"this_property": ["r²SCAN+rVV10 single point with electric field gradients (60 atoms, 80 k-points): 13 s on 16 vCPUs (AMD EPYC).", "r²SCAN+rVV10 single point (60 atoms, 80 k-points): 46 s on 16 vCPUs (Intel Xeon).", "Together these used 16 vCPU-minutes."]}}